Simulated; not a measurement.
{"formula": "CaIrZnSn", "space_group": "C2/m", "property": "orbital make-up of the electronic states", "method": {"name": "r²SCAN, with Löwdin's projections of the states", "program": "our DFT code", "known_error": "In our tests on 61 crystals, our DFT code and VASP agreed within 0.05 eV on a centre and 1 point on a share nine times in ten, but another choice of orbitals often changes a share by 10 to 60% of itself, and typically moves a centre by 0.1 eV, or by 0.3 for an early metal's d and 0.7 for a metal's p."}, "notes": ["Our DFT code projects the states on free atoms' orbitals, made orthogonal by Löwdin's method, and our own script averages over energy, so counts and shares are approximate.", "A shell's centre is the mean energy of the middle 80% of its filled states, over all its element's atoms, and its marks are the means around their 10% and 90% points. Its count includes its share of the bonds, so a formally empty shell has one too.", "In our tests against measurement (in arXiv:1505.05245 and arXiv:2007.11150), r²SCAN put the d states of Zn and Cd 1.6 to 3.2 eV too high.", "Energies are from the Fermi level, and states are counted down to −12 eV, or −17 for Zn 3d, Sn 5s and Sn 5p. A shell may have gaps between its marks, so its centre is a mean and needn't be a level. Weight in a distant band can pull a mark far out, and the centre too.", "Densities of states are of both spins, and are converged to about 5%, except beside narrow peaks and in dips. Those at the Fermi level are averaged over about 0.1 eV, so beside a steep edge they take in its tail.", "The rest of the states lies in shells that aren't named, such as most elements' outer s, or in no orbital, as between the atoms. Most metals' empty p shells aren't projected on, so their neighbours' counts and shares take in part of that weight.", "The empty d shell of Ca is projected on for the shares, and not for the counts.", "The d shell of Ca is wide enough to take in part of the neighbours' states, so its weight at the Fermi level can be too high.", "These states are calculated without spin–orbit coupling, which would split Ir 5d and Sn 5p."], "structure": {"cell": {"a": 10.744, "b": 4.313, "c": 7.295, "beta": 90.58}, "sites": [["Ca", "4i", 0.0668, 0, 0.2646], ["Ir", "4i", 0.2129, 0, 0.751], ["Zn", "4i", 0.3216, 0, 0.446], ["Sn", "4i", 0.3578, 0, 0.0586]], "relaxed_in": "r²SCAN", "starting_structure": "a calculated one from the Open Quantum Materials Database"}, "values": {"filled_shells": {"Ir 5d": {"electrons_per_atom": 8.5, "centre_eV": -2.43, "lower_mark_eV": -4.5, "upper_mark_eV": -1.1}, "Zn 3d": {"electrons_per_atom": 10.0, "centre_eV": -7.18, "lower_mark_eV": -7.4, "upper_mark_eV": -6.8}, "Sn 5s": {"electrons_per_atom": 1.5, "centre_eV": -7.69, "lower_mark_eV": -9.9, "upper_mark_eV": -2.6}, "Sn 5p": {"electrons_per_atom": 3.0, "centre_eV": -3.24, "lower_mark_eV": -6.6, "upper_mark_eV": -0.5}}, "states_at_the_fermi_level_per_eV_per_atom": 0.48, "mean_states_per_eV_per_atom_in_ranges_from_the_fermi_level": {"−1.5 to 0 eV": 0.5, "−0.3 to 0 eV": 0.49, "0 to 0.3 eV": 0.44, "0 to 1.5 eV": 0.39}, "shares_at_the_fermi_level_percent": {"Sn 5p": 27, "Ir 5d": 25, "Ca 3d": 18, "Sn 5s": 3, "Zn 3d": 1, "the rest": 27}, "states_at_the_fermi_level_per_eV_per_atom_of_its_element": {"Ca 3d": 0.34, "Ir 5d": 0.48, "Zn 3d": 0.015, "Sn 5s": 0.056, "Sn 5p": 0.51}}, "ground_state": {"method": "r²SCAN", "program": "our DFT code", "energy_above_hull_meV_per_atom": 46, "magnetic_order": "none"}, "notes_on_the_results": {"notes": ["Within 1.5 eV of the Fermi level the density of states, per eV and atom and averaged over about 0.1 eV, is highest (0.64) at the lower end of that range. Within 1.5 eV of the Fermi level it is lowest (0.28) at the upper end of that range."]}, "run_times": {"this_property": ["Our DFT code, r²SCAN single point with density of states, 2 runs (8 atoms, 405 k-points, 2,304-point k-mesh for the density of states): 33 to 73 s each on 16 vCPUs.", "Of these, the runs added for the analysis of the shells (methods run: r²SCAN) used 19 vCPU-minutes.", "Of these, the runs added for the analysis of the Fermi level (methods run: r²SCAN) used 8.8 vCPU-minutes.", "A calculation may also rest on runs that weren't added for it."]}}